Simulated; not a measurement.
{"formula": "La2Pt4GaSi3", "space_group": "P-4m2", "property": "orbital make-up of the electronic states", "method": {"name": "r²SCAN, with Löwdin's projections of the states", "program": "our DFT code", "known_error": "In our tests on 61 crystals, our DFT code and VASP agreed within 0.05 eV on a centre and 1 point on a share nine times in ten, but another choice of orbitals often changes a share by 10 to 60% of itself, and typically moves a centre by 0.1 eV, or by 0.3 for an early metal's d and 0.7 for a metal's p."}, "notes": ["Our DFT code projects the states on free atoms' orbitals, made orthogonal by Löwdin's method, and our own script averages over energy, so counts and shares are approximate.", "A shell's centre is the mean energy of the middle 80% of its filled states, over all its element's atoms, and its marks are the means around their 10% and 90% points. Its count includes its share of the bonds, so a formally empty shell has one too.", "Energies are from the Fermi level, and states are counted down to −12 eV, or −17 for La 5d, Ga 4s, Ga 4p and Si 3p. A shell may have gaps between its marks, so its centre is a mean and needn't be a level. Weight in a distant band can pull a mark far out, and the centre too.", "Densities of states are of both spins, and are converged to about 5%, except beside narrow peaks and in dips. Those at the Fermi level are averaged over about 0.1 eV, so beside a steep edge they take in its tail.", "The rest of the states lies in shells that aren't named, such as most elements' outer s, or in no orbital, as between the atoms. Most metals' empty p shells aren't projected on, so their neighbours' counts and shares take in part of that weight.", "The d shell of La is wide enough to take in part of the neighbours' states, so its weight in the filled states and at the Fermi level can be too high.", "The f shell of La is empty in the free atom, so its count is mixed in from other states, and its weight in the filled states and at the Fermi level depends much on the projection.", "These states are calculated without spin–orbit coupling, which would split Pt 5d."], "structure": {"cell": {"a": 4.314, "c": 9.977}, "sites": [["La", "2g", 0, 0.5, 0.2541], ["Pt", "1a", 0, 0, 0], ["Pt", "1b", 0.5, 0.5, 0], ["Pt", "2g", 0, 0.5, 0.6305], ["Ga", "1c", 0.5, 0.5, 0.5], ["Si", "1d", 0, 0, 0.5], ["Si", "2g", 0, 0.5, 0.8743]], "relaxed_in": "r²SCAN", "starting_structure": "a calculated one from the Alexandria database"}, "values": {"filled_shells": {"La 5d": {"electrons_per_atom": 2.2, "centre_eV": -2.93, "lower_mark_eV": -8.0, "upper_mark_eV": -0.3}, "La 4f": {"electrons_per_atom": 0.2, "centre_eV": -2.36, "lower_mark_eV": -5.7, "upper_mark_eV": -0.3}, "Pt 5d": {"electrons_per_atom": 8.9, "centre_eV": -4.07, "lower_mark_eV": -5.9, "upper_mark_eV": -2.1}, "Ga 4s": {"electrons_per_atom": 1.1, "centre_eV": -6.88, "lower_mark_eV": -9.6, "upper_mark_eV": -1.8}, "Ga 4p": {"electrons_per_atom": 2.1, "centre_eV": -3.6, "lower_mark_eV": -8.5, "upper_mark_eV": -0.4}, "Si 3p": {"electrons_per_atom": 2.8, "centre_eV": -3.9, "lower_mark_eV": -6.7, "upper_mark_eV": -0.6}}, "states_at_the_fermi_level_per_eV_per_atom": 0.48, "mean_states_per_eV_per_atom_in_ranges_from_the_fermi_level": {"−1.5 to 0 eV": 0.51, "−0.3 to 0 eV": 0.48, "0 to 0.3 eV": 0.51, "0 to 1.5 eV": 0.37}, "shares_at_the_fermi_level_percent": {"La 5d": 29, "Pt 5d": 25, "Si 3p": 24, "Ga 4p": 10, "La 4f": 3, "Ga 4s": 1, "the rest": 9}, "states_at_the_fermi_level_per_eV_per_atom_of_its_element": {"La 5d": 0.68, "La 4f": 0.074, "Pt 5d": 0.3, "Ga 4s": 0.032, "Ga 4p": 0.45, "Si 3p": 0.38}}, "ground_state": {"method": "r²SCAN", "program": "our DFT code", "energy_above_hull_meV_per_atom": 2, "magnetic_order": "none"}, "notes_on_the_results": {"notes": ["Within 1.5 eV of the Fermi level the density of states, per eV and atom and averaged over about 0.1 eV, is highest (0.79) at −0.65 eV. It stays above half of that from −1.13 to +0.53 eV. Within 1.5 eV of the Fermi level it is lowest (0.25) at the upper end of that range."]}, "run_times": {"this_property": ["Our DFT code, r²SCAN single point with density of states (10 atoms, 256 k-points, 1,575-point k-mesh for the density of states): 21 s on 16 vCPUs (AMD EPYC)."]}}